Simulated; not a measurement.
{"formula": "Rh6Ir2Pt", "space_group": "C2/m", "property": "orbital make-up of the electronic states", "method": {"name": "r²SCAN, with Löwdin's projections of the states", "program": "our DFT code", "known_error": "In our tests on 61 crystals, our DFT code and VASP agreed within 0.05 eV on a centre and 1 point on a share nine times in ten, but another choice of orbitals often changes a share by 10 to 60% of itself, and typically moves a centre by 0.1 eV, or by 0.3 for an early metal's d and 0.7 for a metal's p."}, "notes": ["Our DFT code projects the states on free atoms' orbitals, made orthogonal by Löwdin's method, and our own script averages over energy, so counts and shares are approximate.", "A shell's centre is the mean energy of the middle 80% of its filled states, over all its element's atoms, and its marks are the means around their 10% and 90% points. Its count includes its share of the bonds, so a formally empty shell has one too.", "Energies are from the Fermi level, and states are counted down to −12 eV. A shell may have gaps between its marks, so its centre is a mean and needn't be a level. Weight in a distant band can pull a mark far out, and the centre too.", "Densities of states are of both spins, and are converged to about 5%, except beside narrow peaks and in dips. Those at the Fermi level are averaged over about 0.1 eV, so beside a steep edge they take in its tail.", "The rest of the states lies in shells that aren't named, such as most elements' outer s, or in no orbital, as between the atoms. Most metals' empty p shells aren't projected on, so their neighbours' counts and shares take in part of that weight.", "These states are calculated without spin–orbit coupling, which would split Ir 5d and Pt 5d."], "structure": {"cell": {"a": 8.548, "b": 3.824, "c": 8.114, "beta": 108.36}, "sites": [["Rh", "4i", 0.0018, 0, 0.3366], ["Rh", "4i", 0.3295, 0, 0.7744], ["Rh", "4i", 0.3338, 0, 0.1134], ["Ir", "4i", 0.3332, 0, 0.4446], ["Pt", "2a", 0, 0, 0]], "relaxed_in": "r²SCAN", "starting_structure": "a calculated one from the Alexandria database"}, "values": {"filled_shells": {"Rh 4d": {"electrons_per_atom": 8.2, "centre_eV": -3.16, "lower_mark_eV": -5.9, "upper_mark_eV": -0.7}, "Ir 5d": {"electrons_per_atom": 7.8, "centre_eV": -3.83, "lower_mark_eV": -6.3, "upper_mark_eV": -0.9}, "Pt 5d": {"electrons_per_atom": 8.8, "centre_eV": -3.97, "lower_mark_eV": -6.0, "upper_mark_eV": -1.1}}, "states_at_the_fermi_level_per_eV_per_atom": 1.19, "mean_states_per_eV_per_atom_in_ranges_from_the_fermi_level": {"−1.5 to 0 eV": 1.15, "−0.3 to 0 eV": 1.1, "0 to 0.3 eV": 1.33, "0 to 1.5 eV": 1.02}, "shares_at_the_fermi_level_percent": {"Rh 4d": 70, "Ir 5d": 18, "Pt 5d": 8, "the rest": 4}, "states_at_the_fermi_level_per_eV_per_atom_of_its_element": {"Rh 4d": 1.25, "Ir 5d": 0.96, "Pt 5d": 0.81}}, "ground_state": {"method": "r²SCAN", "program": "our DFT code", "energy_above_hull_meV_per_atom": 3, "magnetic_order": "none"}, "notes_on_the_results": {"notes": ["Within 1.5 eV of the Fermi level the density of states, per eV and atom and averaged over about 0.1 eV, is highest (1.66) at +0.45 eV. Within 1.5 eV of the Fermi level it is lowest (0.24) at the upper end of that range."]}, "run_times": {"this_property": ["Our DFT code, r²SCAN single point with density of states (9 atoms, 500 k-points, 3,249-point k-mesh for the density of states): 46 s on 16 vCPUs (AMD EPYC)."]}}